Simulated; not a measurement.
{"series": "Ions by the loss of H from SbH₃₋ₙBrₙ, in the gas", "what_changes": "the number of H ligands that Br replaces, n", "about": "These values are gathered from the members' own records, and the series may have further members that aren't given here. A pair of members is compared in the methods that have both. The methods disagree on it if two put it in opposite orders, each by more than any stated margin, and it's otherwise too close to tell if one is within that margin. Signs are counted likewise. A percentage is null where the mean size is within the margin. Agreement between methods doesn't show that they're right.", "quantities": [{"quantity": "the threshold at 0 K of dissociative attachment, with the electron on what is lost, in eV", "methods_and_checks": ["A threshold is the least energy that an electron has to bring for the parts at rest, with no barrier or resonance calculated, and a negative one means that the step gives out energy. Single points in PySCF, in a triple-zeta basis with diffuse functions (quadruple zeta for CCSD(T)), on ωB97X-D3(BJ) structures, with a shared spin–orbit shift and, unless the value is vertical, zero-point energy. A member may never have been made. Each ion has the lowest form that any start reached. Other isomers weren't searched for, and may lie lower. Thresholds of attachment aren't checked against measurements."], "members": [{"member": "e⁻ + SbH3 → SbH2 + H⁻", "ωB97M-V": 2.01, "PBE0-D3(BJ)": 2.13, "r²SCAN-D4": 2.05, "B2GP-PLYP-D3(BJ)": 2.19, "CCSD(T)": 2.05}, {"member": "e⁻ + SbH2Br → SbHBr + H⁻", "ωB97M-V": 1.9, "PBE0-D3(BJ)": 2.01, "r²SCAN-D4": 1.92, "B2GP-PLYP-D3(BJ)": 2.08, "CCSD(T)": 1.96}, {"member": "e⁻ + SbHBr2 → SbBr2 + H⁻", "ωB97M-V": 1.78, "PBE0-D3(BJ)": 1.88, "r²SCAN-D4": 1.8, "B2GP-PLYP-D3(BJ)": 1.96, "CCSD(T)": 1.85}], "agreement": {"margin": 0.05, "all methods": {"on_each_member's_sign": {"agree": 3, "disagree": 0}, "on_each_pair's_order": {"agree": 3, "disagree": 0}}, "PBE0-D3(BJ) against ωB97M-V": {"on_each_member's_sign": {"agree": 3, "disagree": 0}, "on_each_pair's_order": {"agree": 3, "disagree": 0}, "mean_difference": 0.11, "mean_absolute_difference_as_percent_of_the_mean_size": 5.8, "mean_absolute_difference_in_changes_between_members_as_percent_of_their_mean_size": 8.7}, "r²SCAN-D4 against ωB97M-V": {"on_each_member's_sign": {"agree": 3, "disagree": 0}, "on_each_pair's_order": {"agree": 3, "disagree": 0}, "mean_difference": 0.0267, "mean_absolute_difference_as_percent_of_the_mean_size": 1.4, "mean_absolute_difference_in_changes_between_members_as_percent_of_their_mean_size": 8.7}, "B2GP-PLYP-D3(BJ) against ωB97M-V": {"on_each_member's_sign": {"agree": 3, "disagree": 0}, "on_each_pair's_order": {"agree": 3, "disagree": 0}, "mean_difference": 0.18, "mean_absolute_difference_as_percent_of_the_mean_size": 9.5, "mean_absolute_difference_in_changes_between_members_as_percent_of_their_mean_size": 0.0}, "CCSD(T) against ωB97M-V": {"on_each_member's_sign": {"agree": 3, "disagree": 0}, "on_each_pair's_order": {"agree": 3, "disagree": 0}, "mean_difference": 0.0567, "mean_absolute_difference_as_percent_of_the_mean_size": 3.0, "mean_absolute_difference_in_changes_between_members_as_percent_of_their_mean_size": 13.0}}}, {"quantity": "the threshold at 0 K of dissociative ionisation, in eV", "methods_and_checks": ["A threshold is the least energy that an electron has to bring for the parts at rest, with no barrier or resonance calculated, and a negative one means that the step gives out energy. Single points in PySCF, in a triple-zeta basis with diffuse functions (quadruple zeta for CCSD(T)), on ωB97X-D3(BJ) structures, with a shared spin–orbit shift and, unless the value is vertical, zero-point energy. A member may never have been made. Each ion has the lowest form that any start reached. Other isomers weren't searched for, and may lie lower. The check that follows covers only the members that are marked as within it. On 16 measured thresholds of dissociative ionisation (of halomethanes, three hydrides and three carbonyls), ωB97M-V is off by a mean of 0.25 eV (2.1%), which passes the limit of 3% that was set beforehand, as do its trends."], "members": [{"member": "e⁻ + SbH3 → SbH2⁺ + H + 2 e⁻", "ωB97M-V": 11.41, "PBE0-D3(BJ)": 11.45, "r²SCAN-D4": 11.6, "B2GP-PLYP-D3(BJ)": 11.31, "CCSD(T)": 11.37}, {"member": "e⁻ + SbH2Br → SbHBr⁺ + H + 2 e⁻", "ωB97M-V": 11.0, "PBE0-D3(BJ)": 10.94, "r²SCAN-D4": 11.01, "B2GP-PLYP-D3(BJ)": 10.87, "CCSD(T)": 10.96}, {"member": "e⁻ + SbHBr2 → SbBr2⁺ + H + 2 e⁻", "ωB97M-V": 10.69, "PBE0-D3(BJ)": 10.57, "r²SCAN-D4": 10.58, "B2GP-PLYP-D3(BJ)": 10.52, "CCSD(T)": 10.65}], "agreement": {"margin": 0.05, "all methods": {"on_each_member's_sign": {"agree": 3, "disagree": 0}, "on_each_pair's_order": {"agree": 3, "disagree": 0}}, "PBE0-D3(BJ) against ωB97M-V": {"on_each_member's_sign": {"agree": 3, "disagree": 0}, "on_each_pair's_order": {"agree": 3, "disagree": 0}, "mean_difference": -0.0467, "mean_absolute_difference_as_percent_of_the_mean_size": 0.7, "mean_absolute_difference_in_changes_between_members_as_percent_of_their_mean_size": 22.2}, "r²SCAN-D4 against ωB97M-V": {"on_each_member's_sign": {"agree": 3, "disagree": 0}, "on_each_pair's_order": {"agree": 3, "disagree": 0}, "mean_difference": 0.03, "mean_absolute_difference_as_percent_of_the_mean_size": 0.9, "mean_absolute_difference_in_changes_between_members_as_percent_of_their_mean_size": 41.7}, "B2GP-PLYP-D3(BJ) against ωB97M-V": {"on_each_member's_sign": {"agree": 3, "disagree": 0}, "on_each_pair's_order": {"agree": 3, "disagree": 0}, "mean_difference": -0.133, "mean_absolute_difference_as_percent_of_the_mean_size": 1.2, "mean_absolute_difference_in_changes_between_members_as_percent_of_their_mean_size": 9.7}, "CCSD(T) against ωB97M-V": {"on_each_member's_sign": {"agree": 3, "disagree": 0}, "on_each_pair's_order": {"agree": 3, "disagree": 0}, "mean_difference": -0.04, "mean_absolute_difference_as_percent_of_the_mean_size": 0.4, "mean_absolute_difference_in_changes_between_members_as_percent_of_their_mean_size": 0.0}}}, {"quantity": "the threshold at 0 K of dissociative attachment, with the electron on what remains, in eV", "methods_and_checks": ["A threshold is the least energy that an electron has to bring for the parts at rest, with no barrier or resonance calculated, and a negative one means that the step gives out energy. Single points in PySCF, in a triple-zeta basis with diffuse functions (quadruple zeta for CCSD(T)), on ωB97X-D3(BJ) structures, with a shared spin–orbit shift and, unless the value is vertical, zero-point energy. A member may never have been made. Each ion has the lowest form that any start reached. Other isomers weren't searched for, and may lie lower. Thresholds of attachment aren't checked against measurements."], "members": [{"member": "e⁻ + SbH3 → SbH2⁻ + H", "ωB97M-V": 1.46, "PBE0-D3(BJ)": 1.41, "r²SCAN-D4": 1.45, "B2GP-PLYP-D3(BJ)": 1.46, "CCSD(T)": 1.44}, {"member": "e⁻ + SbH2Br → SbHBr⁻ + H", "ωB97M-V": 0.95, "PBE0-D3(BJ)": 0.95, "r²SCAN-D4": 1.0, "B2GP-PLYP-D3(BJ)": 0.95, "CCSD(T)": 0.96}, {"member": "e⁻ + SbHBr2 → SbBr2⁻ + H", "note": "The methods disagree on the spin of SbBr2⁻: the singlet is lower in ωB97M-V, by up to 0.03 eV. The relaxed SbBr2⁻ is taken as the triplet in every method.", "ωB97M-V": 0.59, "PBE0-D3(BJ)": 0.49, "r²SCAN-D4": 0.49, "B2GP-PLYP-D3(BJ)": 0.52, "CCSD(T)": 0.58}], "agreement": {"margin": 0.05, "all methods": {"on_each_member's_sign": {"agree": 3, "disagree": 0}, "on_each_pair's_order": {"agree": 3, "disagree": 0}}, "PBE0-D3(BJ) against ωB97M-V": {"on_each_member's_sign": {"agree": 3, "disagree": 0}, "on_each_pair's_order": {"agree": 3, "disagree": 0}, "mean_difference": -0.05, "mean_absolute_difference_as_percent_of_the_mean_size": 5.0, "mean_absolute_difference_in_changes_between_members_as_percent_of_their_mean_size": 11.5}, "r²SCAN-D4 against ωB97M-V": {"on_each_member's_sign": {"agree": 3, "disagree": 0}, "on_each_pair's_order": {"agree": 3, "disagree": 0}, "mean_difference": -0.02, "mean_absolute_difference_as_percent_of_the_mean_size": 5.3, "mean_absolute_difference_in_changes_between_members_as_percent_of_their_mean_size": 17.2}, "B2GP-PLYP-D3(BJ) against ωB97M-V": {"on_each_member's_sign": {"agree": 3, "disagree": 0}, "on_each_pair's_order": {"agree": 3, "disagree": 0}, "mean_difference": -0.0233, "mean_absolute_difference_as_percent_of_the_mean_size": 2.3, "mean_absolute_difference_in_changes_between_members_as_percent_of_their_mean_size": 8.0}, "CCSD(T) against ωB97M-V": {"on_each_member's_sign": {"agree": 3, "disagree": 0}, "on_each_pair's_order": {"agree": 3, "disagree": 0}, "mean_difference": -0.00667, "mean_absolute_difference_as_percent_of_the_mean_size": 1.3, "mean_absolute_difference_in_changes_between_members_as_percent_of_their_mean_size": 3.4}}}]}